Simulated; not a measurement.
{"title": "On CoCl₂(10-14), one Co atom takes 1 H in exchange for the surface's halide", "sort": "ligand exchange", "process": "A model of a step in thermal atomic layer etching. Materials and reagents are varied systematically, so this pair needn't be a known or workable etch.", "surface": "CoCl₂(10-14). The reacting atom is one of the top Co atoms, chosen for its low coordination. It starts with 5 Cl as neighbours, of which no Cl is terminal.", "notation": "Each energy is that of its equation's right side less the left, so it's negative where energy is released. What isn't in square brackets is a gas.", "series": [{"series": "On chlorides, heavier halides and chlorinated surfaces, a metal atom takes 1 H in exchange for the surface's halide", "what_changes": "the surface", "here": "CoCl₂(10-14)"}, {"series": "On the (10-14) face of a dichloride of the CdCl₂ type, a metal atom takes 1 H in exchange for the surface's halide", "what_changes": "the compound", "here": "CoCl₂"}, {"series": "On CoCl₂(10-14), one Co atom takes 1 of an anionic ligand in exchange for the surface's halide", "what_changes": "the ligand", "here": "H"}, {"series": "On CoCl₂(10-14), one Co atom takes one H after another", "what_changes": "their number", "here": 1}], "method": {"slab": "The slab was cut from the crystal, at r²SCAN+rVV10's lattice, as a stoichiometric and nonpolar one whose ending the learned potential PET-MAD chose. Both its sides were relaxed in r²SCAN+rVV10 before its lowest atoms were held. Its ions start in high spin, all parallel. The searches for lower electronic states keep that order, and no Hubbard U is used. For this record DFT relaxed all but the 18 held atoms of the slab's 72 (Co₂₄Cl₄₈), in a periodic cell of 12.70 by 12.70 Å at 67° (1.49 nm²) that is 27.5 Å high.", "dft": "Plane-wave PAW DFT in our DFT code, with a cutoff of 570 eV (around which the plane waves fade out), the Γ point alone, Gaussian smearing of 0.02 eV and a dipole correction. Each gas is one molecule in a box, at the same cutoff. Structures were converged on r²SCAN+rVV10's own forces, to 0.03 eV/Å unless a doubt says otherwise, by our optimiser, in which a learned potential only chooses the next point. Each energy is then a single point with a search for lower electronic states, magnetic ones included. The values in HSE06-D3(BJ), rev-vdW-DF2, RPBE and ωB97M-V are such single points on r²SCAN+rVV10's structures, and not those methods' own minima or saddles. RPBE has no dispersion term, so can put a state that dispersion binds, as it does a large adsorbed molecule, far too high.", "search": "Each changed surface was searched with the potential PET-MAD-S 1.6, learned from r²SCAN without spin, with D3(BJ) added, in 288 to 480 relaxations from random starts, short hot dynamics, ligands placed anew and hops of anions. That potential was shown Mg in place of Co, and Zn for the reacting atom, and in a second search Co itself there, for low spin. The lowest forms were then annealed and ranked again by a second learned potential, for further starts. Only forms in which every ligand is whole and bonded to the reacting atom, and no other metal atom has moved by over 1.6 Å, were counted. Those counts include a deeper search, from new starts and with more moves of anions, for the surface without its Co atom and 2 Cl. The vacancy was also searched without the limit on moves, which gained 0.1 eV at most. More starts were then made from these states' forms and their relatives' (with other ligands, or more or fewer, on this slab or a like one), and most were first relaxed and ranked with a second learned potential. Such a start led DFT to the given form of [the surface with 1 H on its Co atom and 1 Cl fewer]. This record's counts and times leave out that ranking, and the starts that weren't kept. Molecules' shapes and spins were searched with the learned potential OrbMol-v2. DFT relaxed the lowest one or few of each, and its own lowest is given. A lower form may exist.", "crystal": "The bulk crystal is CoCl₂ in the space group R-3m, relaxed in r²SCAN+rVV10, with a 7×7×7 mesh of k-points. It starts as a ferromagnet, and its largest moment in μB ends at 2.7 in HSE06-D3(BJ), 2.5 in RPBE, 2.5 in rev-vdW-DF2, 2.6 in r²SCAN+rVV10 and 2.7 in ωB97M-V."}, "known_errors": ["This sort missed our check against the temperatures at which chlorosilanes and TiCl₄ begin to etch fluoride powders, which tests only an order. Over 17 cases, the energy of an atom's whole removal from one flat face in r²SCAN+rVV10 put 28 of 38 like pairs (74%) in the measured order, where the mark was 75% and chance gives 50%. Those cases rest on seven slabs, and no other ligand or sort of surface was tested.", "A search with twice the effort and another seed led DFT to a form of one of the changed surfaces over 0.1 eV lower in 11 of 46 repeated cases (by up to 1.33 eV). Those repeats were made without any deeper search. On halides, slabs with 1.5 to 2.1 times the atoms changed 12 cases' energies by 0.076 eV on average (2.1% of their mean size), and by at most 0.22. VASP, on the same structures and where it found the same total moments, changed 26 cases' energies by 0.035 eV on average (1.3% of their mean size), and by at most 0.18. A finer k-mesh changed 24 cases' energies by 0.007 eV on average (0.2% of their mean size), and by at most 0.08.", "With two or more ligands on the atom, one search alone can miss a far lower form. ", "Molecules and crystals passed our check of the changes between like cases, against measured or tabulated enthalpies, which include the vibrations that these energies lack. r²SCAN+rVV10's mean errors, with their shares of the enthalpies' mean size, were 0.17 eV (5%) for 19 sublimations of halides, 0.10 eV (9%) for 13 gaseous dimers and adducts, 0.31 eV (33%) for 9 gas reactions that each exchange two to four F for Cl (half of it from InF₃ alone) and 0.33 eV (35%) for 4 reactions that form gaseous acetylacetonates. In the first two groups its values mostly lie above the enthalpies. On r²SCAN+rVV10's structures the four shares were 4, 8, 50 and 52% in HSE06-D3(BJ); 11, 10, 39 and 46% in rev-vdW-DF2; 43, 42, 41 and 53% in RPBE; 4, 5, 35 and 24% in ωB97M-V.", "Energies are electronic ones, extrapolated to no smearing, with no zero-point, thermal or entropy terms and no spin–orbit coupling. They hold for this slab and coverage, and the slab's size wasn't varied for this case.", "These are differences between minima. No barrier was calculated, nor any decomposition of the ligands, and each gas is the one written molecule, though some would condense or form larger ones."], "doubts": ["Some of these results are doubtful; see the notes after them."], "values": [{"quantity": "energy to take up the last ligand from its acid", "definition": "[the starting surface] + H₂ → [the surface with 1 H on its Co atom and 1 Cl fewer] + HCl", "eV": {"r²SCAN+rVV10": 1.75, "HSE06-D3(BJ)": 1.75, "rev-vdW-DF2": 1.17, "RPBE": 0.93}, "agreement": "The 3 methods with dispersion agree on the sign, and span 0.58 eV, or 33% of r²SCAN+rVV10's value. RPBE, without dispersion, has the same sign as r²SCAN+rVV10."}, {"quantity": "energy for the atom to leave with its ligands", "definition": "[the surface with 1 H on its Co atom and 1 Cl fewer] → [the surface without its Co atom and 2 Cl] + CoHCl", "eV": {"r²SCAN+rVV10": 2.81, "HSE06-D3(BJ)": 2.86, "rev-vdW-DF2": 2.65, "RPBE": 1.54}, "agreement": "The 3 methods with dispersion agree on the sign, and span 0.21 eV, or 7% of r²SCAN+rVV10's value. RPBE, without dispersion, has the same sign as r²SCAN+rVV10."}, {"quantity": "energy for the atom to leave as its plain halide", "definition": "[the starting surface] → [the surface without its Co atom and 2 Cl] + CoCl₂", "eV": {"r²SCAN+rVV10": 2.85, "HSE06-D3(BJ)": 3.03, "rev-vdW-DF2": 2.12, "RPBE": 0.88, "ωB97M-V": 3.11}, "agreement": "The 4 methods with dispersion agree on the sign, and span 0.99 eV, or 35% of r²SCAN+rVV10's value. RPBE, without dispersion, has the same sign as r²SCAN+rVV10."}, {"quantity": "energy of the whole removal from this site", "definition": "[the starting surface] + H₂ → [the surface without its Co atom and 2 Cl] + CoHCl + HCl", "eV": {"r²SCAN+rVV10": 4.56, "HSE06-D3(BJ)": 4.6, "rev-vdW-DF2": 3.82, "RPBE": 2.47, "ωB97M-V": 4.68}, "agreement": "The 4 methods with dispersion agree on the sign, and span 0.86 eV, or 19% of r²SCAN+rVV10's value. RPBE, without dispersion, has the same sign as r²SCAN+rVV10."}, {"quantity": "energy of the whole removal from the bulk crystal", "definition": "[one Co atom's share of the bulk crystal] + H₂ → CoHCl + HCl", "eV": {"r²SCAN+rVV10": 4.02, "HSE06-D3(BJ)": 3.93, "rev-vdW-DF2": 3.59, "RPBE": 2.36, "ωB97M-V": 3.95}, "agreement": "The 4 methods with dispersion agree on the sign, and span 0.43 eV, or 11% of r²SCAN+rVV10's value. RPBE, without dispersion, has the same sign as r²SCAN+rVV10."}], "notes": ["In RPBE and rev-vdW-DF2 a slab has next to no gap where r²SCAN+rVV10 gives it one, so those values are less sure.", "HSE06-D3(BJ)'s values are less sure, since the program warned of the starting surface, the surface with 1 H on its Co atom and 1 Cl fewer and the surface without its Co atom and 2 Cl (dispersion reference change).", "D3's coefficients for Co switch near these structures, by a step of about 0.05 eV for each such atom, so HSE06-D3(BJ)'s values, and any that build on them, are less sure."], "states": {"about": "All of these are r²SCAN+rVV10's, unless a key names another method. An atom's number is its place in the cell, and a bonded neighbour is any atom within about 1.3 times the sum of the covalent radii. Atoms' moments are Hirshfeld's. A slab's gap and edges are those of the whole thin slab at its k-points, surface states and underside included, so they aren't the material's own. Where a molecule has no bound empty level, its LUMO is a state of its box. The dipole is the whole cell's, and is positive where its positive end is on top. Numbers differ from state to state. Positions are those of the reacting atom, its ligands and their bonded neighbours, or of the atoms around a vacancy, with the vacuum along +z.", "each": [{"state": "the starting surface", "formula": "Co₂₄Cl₄₈", "bonded_neighbours_Å": {"Co15": "Cl63 2.32, Cl62 2.32, Cl44 2.35, Cl60 2.49, Cl45 2.49"}, "bonds_that_tie_it_to_the_surface_Å": {"Co15": [2.32, 2.32, 2.35, 2.49, 2.49]}, "bader_charges_e": {"Co15": 1.21}, "moments_muB": {"cell": 72.0, "Co15": 2.64, "sizes on the other Co": "2.62 to 2.64"}, "gap_eV": {"r²SCAN+rVV10": 1.56, "HSE06-D3(BJ)": 3.9}, "band_edges_from_the_vacuum_eV": {"r²SCAN+rVV10": {"highest_filled": -6.66, "lowest_empty": -5.1}, "HSE06-D3(BJ)": {"highest_filled": -7.62, "lowest_empty": -3.72}}, "dipole_e_Å": 0.01, "positions_Å": "Co15 14.56 9.95 13.64; Cl44 14.70 9.74 11.30; Cl45 14.06 7.51 13.74; Cl60 17.00 9.46 13.74; Cl62 15.25 12.11 14.14; Cl63 12.31 10.15 14.15"}, {"state": "the surface with 1 H on its Co atom and 1 Cl fewer", "formula": "Co₂₄HCl₄₇", "other_starts_relaxed_by_dft_lie_higher_by_eV": [0.09, 0.13, 0.13, 0.13, 0.38, 0.62], "bonded_neighbours_Å": {"Co15": "H72 1.76, Cl44 2.35, Cl61 2.37, Cl62 2.37, Cl45 2.48"}, "bonds_that_tie_it_to_the_surface_Å": {"Co15": [2.35, 2.37, 2.37, 2.48]}, "ligands'_bonds_to_metal_atoms_Å": ["H: H72–Co15 1.76, H72–Co24 1.71"], "rise_from_its_starting_place_Å": -0.15, "bader_charges_e": {"Co15": 1.16, "H72": -0.46}, "moments_muB": {"cell": 72.0, "Co15": 2.67, "sizes on the other Co": "2.61 to 2.64"}, "gap_eV": {"r²SCAN+rVV10": 0.9, "HSE06-D3(BJ)": 3.02}, "band_edges_from_the_vacuum_eV": {"r²SCAN+rVV10": {"highest_filled": -6.05, "lowest_empty": -5.15}, "HSE06-D3(BJ)": {"highest_filled": -6.82, "lowest_empty": -3.8}}, "dipole_e_Å": 0.0, "positions_Å": "Co15 14.95 9.74 13.48; Co24 17.01 9.25 11.48; Cl44 14.63 9.72 11.16; Cl45 14.21 7.38 13.68; Cl61 15.76 11.74 14.46; Cl62 12.70 10.13 14.14; H72 16.64 9.36 13.15"}, {"state": "H₂", "formula": "H₂", "bonded_neighbours_Å": {"H1": "H2 0.74"}, "bader_charges_e": {"H1": 0.0, "H2": 0.0}}, {"state": "HCl", "formula": "HCl", "bonded_neighbours_Å": {"H1": "Cl2 1.28"}, "bader_charges_e": {"H1": 0.29, "Cl2": -0.29}}, {"state": "the surface without its Co atom and 2 Cl", "formula": "Co₂₃Cl₄₆", "other_starts_relaxed_by_dft_lie_higher_by_eV": [0.93], "bonded_neighbours_Å": {"Cl43": "Co7 2.34, Co23 2.34", "Cl59": "Co10 2.22, Co23 2.44", "Cl60": "Co16 2.22, Co7 2.44", "Co23": "Cl43 2.34, Cl53 2.43, Cl59 2.44, Cl56 2.50, Cl50 2.50, Cl48 2.52", "Co7": "Cl43 2.34, Cl53 2.43, Cl60 2.44, Cl45 2.50, Cl32 2.51, Cl30 2.52", "Co10": "Cl59 2.22, Cl58 2.27, Cl57 2.29, Cl56 2.29", "Co16": "Cl60 2.22, Cl61 2.27, Cl47 2.29, Cl45 2.29"}, "moments_muB": {"cell": 69.0, "sizes on the other Co": "2.60 to 2.64"}, "gap_eV": {"r²SCAN+rVV10": 1.39, "HSE06-D3(BJ)": 3.7}, "dipole_e_Å": 0.09, "positions_Å": "Co7 14.15 7.48 11.44; Co10 18.08 11.65 13.58; Co16 11.62 7.37 13.58; Co23 16.99 9.37 11.44; Cl43 14.69 9.75 11.33; Cl59 17.01 9.72 13.85; Cl60 13.81 7.60 13.85"}, {"state": "CoHCl", "formula": "CoHCl", "other_starts_relaxed_by_dft_lie_higher_by_eV": [0.0], "bonded_neighbours_Å": {"Co1": "H2 1.54, Cl3 2.09"}, "bader_charges_e": {"Co1": 0.91, "H2": -0.34, "Cl3": -0.57}, "moments_muB": {"molecule": 3.0, "Co1": 2.76, "Cl3": 0.19}, "homo_lumo_gap_eV": {"r²SCAN+rVV10": 1.88, "HSE06-D3(BJ)": 4.17}, "positions_Å": "Co1 7.79 7.73 8.14; H2 7.02 6.52 7.58; Cl3 9.11 9.32 7.86"}, {"state": "CoCl₂", "formula": "CoCl₂", "bonded_neighbours_Å": {"Co1": "Cl2 2.06, Cl3 2.06"}, "bader_charges_e": {"Co1": 1.06, "Cl3": -0.53}, "moments_muB": {"molecule": 3.0, "Co1": 2.58, "Cl2": 0.21, "Cl3": 0.21}}]}, "notes_on_the_results": {"doubts": ["The relaxation of CoHCl ran out of steps, with a largest force of 0.04 eV/Å."]}, "run_times": ["r²SCAN+rVV10 relaxation in our DFT code, with the learned potential PET-MAD choosing the steps, 13 runs (69 to 72 atoms): 333 to 3,089 s each on 16 vCPUs (AMD EPYC, AMD EPYC 9755, Intel Xeon).", "r²SCAN+rVV10 single point in our DFT code, with a search for lower electronic states, 13 runs (69 to 72 atoms): 234 to 823 s each on 16 vCPUs (AMD EPYC, Intel Xeon, Intel Xeon 6975P-C).", "search for low forms with the learned potential PET-MAD and D3(BJ), 6 runs (69 to 72 atoms): 329 to 1,533 s each on 16 vCPUs (AMD EPYC, Intel Xeon).", "search for low forms with the learned potential PET-MAD and D3(BJ) (72 atoms): 906 s on 32 vCPUs (Intel Xeon).", "rev-vdW-DF2 single point in our DFT code, with a search for lower electronic states, 4 runs (69 to 72 atoms): 100 to 523 s each on 16 vCPUs (AMD EPYC, AMD EPYC 9755).", "RPBE single point in our DFT code, with a search for lower electronic states, 4 runs (69 to 72 atoms): 73 to 260 s each on 16 vCPUs (AMD EPYC, AMD EPYC 9755).", "HSE06-D3(BJ) single point in our DFT code, with a search for lower electronic states, 3 runs (69 to 72 atoms): 38 to 58 s each on one H100.", "ωB97M-V single point in our DFT code, with a search for lower electronic states, 3 runs (69 to 72 atoms): 124 to 126 s each on one H200.", "anneals by molecular dynamics, and relaxations with a learned potential, and not DFT, 3 runs (69 to 72 atoms): 107 to 155 s each on one shared H100.", "search for a molecule's low forms with the learned potential OrbMol-v2, 4 runs (2 to 3 atoms): 9 to 28 s each on 8 vCPUs (AMD EPYC).", "r²SCAN+rVV10 relaxation of a molecule in our DFT code, with the learned potential OrbMol-v2 choosing the steps, 6 runs (2 to 3 atoms): 10 to 1,528 s each on 16 vCPUs (AMD EPYC, Intel Xeon).", "r²SCAN+rVV10 single point of a molecule in our DFT code, with a search for lower electronic states, 5 runs (2 to 3 atoms): 37 to 471 s each on 8 vCPUs (AMD EPYC, Intel Xeon).", "rev-vdW-DF2 single point of a molecule in our DFT code, with a search for lower electronic states, 4 runs (2 to 3 atoms): 16 to 197 s each on 8 vCPUs (AMD EPYC, Intel Xeon).", "RPBE single point of a molecule in our DFT code, with a search for lower electronic states, 4 runs (2 to 3 atoms): 8 to 94 s each on 8 vCPUs (AMD EPYC, Intel Xeon).", "HSE06-D3(BJ) single point of a molecule in our DFT code, with a search for lower electronic states, 2 runs (2 atoms): 17 to 20 s each on 8 vCPUs (AMD EPYC).", "ωB97M-V single point of a molecule in our DFT code, with a search for lower electronic states, 2 runs (2 atoms): 60 to 71 s each on 8 vCPUs (AMD EPYC).", "HSE06-D3(BJ) single point of a molecule in our DFT code, with a search for lower electronic states (3 atoms): 90 s on 16 vCPUs (AMD EPYC).", "ωB97M-V single point of a molecule in our DFT code, with a search for lower electronic states (3 atoms): 1,036 s on 16 vCPUs (Intel Xeon).", "HSE06-D3(BJ) single point of a molecule in our DFT code, with a search for lower electronic states (3 atoms): 17 s on one H200.", "ωB97M-V single point of a molecule in our DFT code, with a search for lower electronic states (3 atoms): 27 s on one H200.", "HSE06-D3(BJ) single point in our DFT code, with a search for lower electronic states (69 atoms): 52 s on one H200.", "r²SCAN+rVV10 single point of the bulk crystal in our DFT code, with a search for lower electronic states (3 atoms): 8 s on 16 vCPUs (AMD EPYC).", "rev-vdW-DF2 single point of the bulk crystal in our DFT code, with a search for lower electronic states (3 atoms): 6 s on 16 vCPUs (AMD EPYC).", "RPBE single point of the bulk crystal in our DFT code, with a search for lower electronic states (3 atoms): 6 s on 16 vCPUs (AMD EPYC).", "HSE06-D3(BJ) single point of the bulk crystal in our DFT code, with a search for lower electronic states (3 atoms): 100 s on 16 vCPUs (AMD EPYC).", "ωB97M-V single point of the bulk crystal in our DFT code, with a search for lower electronic states (3 atoms): 30 s on one H200."]}